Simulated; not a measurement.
{"formula": "BaInGa", "space_group": "P-6m2", "property": "electric field gradients and quadrupole couplings", "method": {"name": "r²SCAN", "program": "dft", "known_error": "In our tests on 74 crystals, 83 quadrupole couplings of various elements lay typically 10% from the measured ones, and within 25% four times in five, though small ones can be far off."}, "notes": ["The gradients are for atoms at rest. Vzz is the tensor's principal value of largest size. A coupling is the size of eQVzz/h, for the isotope's tabulated quadrupole moment Q (Stone, IAEA, INDC(NDS)-0833, 2021).", "Spin–orbit coupling is left out, which can move the gradients at and beside In. In our tests it moved some heavy elements' by next to nothing, and Bi's in Bi₂Se₃ by over half."], "caution": "Some of these results are doubtful; see the notes after them.", "structure": {"cell": {"a": 4.661, "c": 5.209}, "sites": [["Ba", "1a", 0, 0, 0], ["In", "1d", "1/3", "2/3", 0.5], ["Ga", "1f", "2/3", "1/3", 0.5]], "relaxed_in": "r²SCAN", "starting_structure": "a calculated one from the Alexandria database"}, "values": {"sites": {"Ba": {"Vzz_1e21_V_per_m2": -2.27, "asymmetry": 0.0, "isotope": "137Ba", "quadrupole_coupling_size_MHz": 13.0, "highest_NQR_line_MHz": 6.48}, "In": {"Vzz_1e21_V_per_m2": 4.62, "asymmetry": 0.0, "isotope": "115In", "quadrupole_coupling_size_MHz": 86.3, "highest_NQR_line_MHz": 14.4}, "Ga": {"Vzz_1e21_V_per_m2": 2.95, "asymmetry": 0.0, "Vzz_axis": "along c", "isotope": "69Ga", "quadrupole_coupling_size_MHz": 12.2, "highest_NQR_line_MHz": 6.1}}}, "ground_state": {"method": "r²SCAN", "program": "dft", "energy_above_hull_meV_per_atom": 47, "magnetic_order": "none"}, "notes_on_the_results": {"notes": ["By Löwdin's projections, Ga's p orbital along the axis of Vzz holds 0.78 electrons, and the two across it 0.76 each on average. These counts move charge from anions to cations, so they compare only between sites with like neighbours, and to about 0.03 electron. In our tests an imbalance of under 0.2 electron followed the gradient poorly.", "At Ba and In, a coarser mesh of k-points may change the gradient by up to a quarter, or by 0.04 × 10²¹ V/m² where it is small.", "The remaining notes are on the crystal's structure and ground state.", "Another structure of this formula, one from the Materials Project in space group C2/m, lies 13 meV per atom below the crystal."]}, "run_times": {"this_property": ["r²SCAN single point with electric field gradients (3 atoms, 12,672 k-points): 33 s on 16 vCPUs (Intel Xeon).", "r²SCAN single point with electric field gradients (3 atoms, 4,800 k-points): 43 s on 4 vCPUs (Intel Xeon).", "r²SCAN single point (3 atoms, 2,548 k-points): 40 s on 4 vCPUs (Intel Xeon).", "Together these used 14 vCPU-minutes."]}}